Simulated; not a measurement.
{"material": "amorphous SiO₂/largely crystalline HfO₂ with an oxide layer of 75% Y and 25% Li", "family": "dipole layers between amorphous silica and largely crystalline hafnia", "design": {"dopant": "Li", "codopant": "Y", "share": 75}, "added_cations_1e14_per_cm2": {"Li": 1.81, "Y": 5.44}, "method": "Learned potentials made this structure. NEP89 quenched the two films, and PET-MAD relaxed them, and then, with every mass set to 25 u, melted the middle of the stack at 5000 K, held it at 3200 K for 4.5 ps, cooled it to 1400 K in 9 ps and then to 100 K, and relaxed it. r²SCAN at 500 eV (PAW, Γ point, dipole correction) then relaxed it for up to 12 steps, towards 0.12 eV/Å. Atoms tagged 0 stayed where the potentials put them, and those tagged 2 moved as one body. The undoped stacks' and crystalline oxides' values were calculated beforehand in the DFT code, with the same PAW files. A threshold shift is the vacuum step of a blank, which is the same stack with a layer of HfO₂, less this stack's.", "check_against_measurements": "This method missed its check: for six elements, differences between mean shifts were 0.32 V off, where 0.25 was allowed and predicting no change gives 0.44. That supports a large change's direction, and not its size. The other quantities are unchecked. No measured shift was compared for Li. Measured with Y alone, in other stacks: −0.14 V for 0.1 nm of its oxide, and −0.22 V for 0.7 nm (Zheng et al., IEEE Transactions on Electron Devices, 2022).", "limits": "There is no silicon channel, gate metal or fixed charge, and the layer was put at the interface by hand. The potentials have no explicit long-range electrostatics. PET-MAD's energies favour large dipoles more than r²SCAN's do, so it probably exaggerates differences between layers. The slab's free faces can set its gap. The melt's height is fixed by an assumed volume for each oxide, which the added thickness mostly repeats.", "note": "This is one small glass. Its step scatters from glass to glass by 0.6 to 1.2 V, depending on the layer, so only the mean of many is a prediction. A state's shares are as the DFT code divides it among the atoms, and another division would give other shares.", "zero_of_the_shifts": "The blank only adds HfO₂ to HfO₂, which should shift nothing, yet its vacuum step lies 0.26 ± 0.05 V from that of the stack with no layer, for an unknown cause. So the zero of these shifts is unsure by about that much, and those from the blank were mostly more negative than the measured ones.", "threshold_shift_of_all_cells_V": {"mean": -0.529, "standard_error": 0.073, "cells": 128, "mean_from_the_stack_with_no_layer": -0.265}, "r2SCAN": {"vacuum_step_hafnia_less_silica_eV": -0.85, "slab_gap_eV": 4.299, "highest_filled_state_shares": {"Si": 0.0, "O": 0.93, "Hf": 0.04, "Li": 0.02, "Y": 0.01}, "lowest_empty_state_shares": {"Si": 0.0, "O": 0.42, "Hf": 0.56, "Li": 0.0, "Y": 0.02}, "threshold_shift_V": -0.542, "largest_force_left_eV_per_angstrom": 0.107, "dopants": {"Li": {"effective_coordination_number": 3.31, "oxygen_bond_angstrom": 1.877, "share_of_its_oxygens_on_Si": 0.29, "share_of_its_oxygens_on_Hf": 0.86}, "Y": {"effective_coordination_number": 4.61, "oxygen_bond_angstrom": 2.214, "share_of_its_oxygens_on_Si": 0.27, "share_of_its_oxygens_on_Hf": 0.68}}, "Si_O_Si_bridges": 45, "oxygens_on_one_Si": 6, "O_O_bonds": 0}, "structure_from_the_learned_potentials": {"cell_angstrom": [10.5, 10.5, 29.0], "elements": "Si O O O O O O O O O Si Si O Si O O O O O Si O O Si Si Si O O Si O O O O O Si Si Si Si O O O Si O Si O O Si O Si O O O O O O O Si Si O O Si O Si Si O O Si O O O O O Si Hf Hf O Hf Hf O O O Hf O Hf O O O O O O O O O O O Hf Hf O O O O O O O O O O O Hf O O O Hf O Hf Hf O Hf O O Hf O Hf Hf O O Hf O O Hf O O Hf Hf O Hf O O O Hf O Hf O O Hf Li O O Y Li Y O O Y Y O Y O O Y O O O", "tags": "010010000000111110100001100110100011110101010110101010110010011000011110111212122212222222211122112221121221121212111212122211122111212111121221111111111111111111", "positions_angstrom": [[1.001, 0.464, 6.357], [0.501, 9.094, 10.083], [0.733, 9.462, 5.73], [10.414, 1.648, 6.015], [3.723, 7.95, 14.114], [9.079, 9.995, 8.694], [3.467, 5.588, 7.569], [7.79, 6.24, 5.369], [2.524, 7.428, 5.744], [0.857, 7.606, 7.682], [3.625, 1.691, 6.82], [9.263, 5.832, 5.951], [8.599, 1.76, 12.958], [4.89, 8.987, 13.58], [6.189, 1.689, 12.241], [7.551, 4.064, 12.254], [7.419, 6.594, 11.717], [1.061, 4.887, 7.918], [0.908, 2.306, 12.445], [0.24, 6.236, 8.311], [2.949, 3.075, 7.307], [9.174, 3.035, 8.048], [0.988, 7.881, 6.079], [8.271, 5.263, 11.353], [3.512, 2.82, 10.394], [4.939, 6.402, 5.42], [7.831, 2.153, 5.991], [1.22, 1.341, 11.219], [0.492, 6.243, 9.931], [4.55, 7.909, 7.501], [4.635, 0.178, 10.678], [6.599, 3.22, 8.048], [0.977, 0.293, 7.962], [2.572, 4.368, 8.181], [7.599, 2.396, 11.925], [0.035, 10.368, 9.202], [0.739, 6.121, 11.569], [7.439, 9.006, 10.538], [10.41, 6.859, 5.359], [5.485, 8.335, 12.203], [3.802, 6.824, 6.536], [7.841, 2.364, 10.307], [9.294, 2.764, 6.425], [8.132, 4.827, 9.791], [5.089, 1.95, 6.153], [6.497, 7.801, 11.102], [2.981, 4.213, 9.766], [7.906, 3.385, 9.026], [2.31, 1.78, 10.113], [3.947, 0.714, 8.054], [4.34, 0.016, 13.235], [9.305, 6.053, 7.576], [10.421, 1.08, 10.279], [6.349, 5.993, 7.531], [1.925, 5.358, 12.386], [4.741, 1.047, 12.076], [7.565, 9.588, 9.024], [6.233, 4.165, 5.594], [1.02, 7.63, 12.115], [6.339, 5.727, 5.924], [6.504, 0.295, 8.799], [5.042, 0.839, 9.242], [0.523, 9.106, 11.72], [2.498, 0.951, 5.909], [7.126, 8.416, 8.006], [6.422, 2.822, 6.461], [9.533, 4.225, 5.699], [9.758, 5.475, 11.965], [5.684, 7.192, 9.829], [3.79, 2.457, 11.995], [4.891, 2.431, 9.65], [5.906, 7.376, 8.236], [1.81, 2.955, 19.462], [7.155, 5.594, 18.187], [3.606, 1.796, 19.502], [8.733, 7.092, 23.212], [5.242, 8.134, 19.489], [1.729, 8.346, 21.628], [3.477, 9.617, 19.868], [1.732, 0.372, 21.823], [3.482, 9.758, 22.112], [5.232, 8.346, 21.63], [8.551, 2.896, 19.528], [10.485, 5.942, 23.636], [3.482, 3.135, 23.583], [8.732, 5.62, 21.826], [10.482, 8.382, 23.585], [5.23, 3.096, 21.627], [6.978, 3.134, 23.582], [6.981, 8.385, 23.588], [3.483, 0.695, 23.636], [6.306, 2.993, 15.259], [3.446, 4.315, 19.984], [1.337, 9.045, 17.607], [3.482, 4.507, 22.112], [10.482, 9.757, 22.114], [0.386, 6.25, 15.699], [3.487, 7.079, 19.748], [10.482, 3.134, 23.581], [6.981, 0.695, 23.641], [1.732, 3.097, 21.627], [6.982, 9.51, 19.898], [2.04, 3.992, 17.722], [3.483, 5.944, 23.639], [1.367, 6.619, 18.556], [8.731, 8.346, 21.63], [5.234, 0.371, 21.822], [3.896, 0.42, 17.995], [5.976, 9.033, 14.743], [5.231, 5.621, 21.823], [4.934, 5.374, 14.248], [6.981, 9.757, 22.116], [6.933, 1.849, 20.02], [1.733, 7.092, 23.21], [5.313, 2.887, 19.467], [8.099, 3.784, 17.76], [10.421, 0.132, 17.664], [8.731, 0.37, 21.827], [3.31, 6.227, 16.294], [5.232, 1.842, 23.21], [10.453, 3.748, 19.898], [8.732, 1.843, 23.212], [5.231, 7.092, 23.212], [6.98, 5.946, 23.636], [4.956, 4.129, 17.829], [3.379, 5.584, 18.293], [1.194, 1.252, 18.654], [10.482, 0.695, 23.637], [1.733, 1.844, 23.21], [9.17, 8.962, 17.627], [7.01, 7.04, 19.698], [1.89, 8.368, 19.536], [6.98, 4.508, 22.112], [5.582, 1.466, 17.836], [10.483, 4.508, 22.111], [9.058, 6.529, 18.376], [6.965, 4.37, 19.946], [8.829, 1.253, 18.288], [8.57, 8.305, 19.515], [1.735, 5.622, 21.82], [0.052, 7.341, 17.25], [3.478, 8.386, 23.582], [8.731, 3.096, 21.628], [3.105, 5.948, 14.257], [7.014, 0.515, 18.811], [2.439, 4.024, 14.763], [9.791, 9.496, 12.647], [8.039, 2.146, 16.247], [2.14, 3.538, 12.944], [5.235, 7.521, 16.085], [10.047, 0.891, 15.857], [9.103, 3.687, 15.205], [0.606, 4.166, 15.948], [7.168, 4.778, 14.532], [1.559, 10.404, 12.011], [4.25, 3.1, 15.981], [5.259, 6.569, 18.128], [4.922, 9.132, 17.724], [10.282, 0.799, 13.662], [10.473, 9.219, 19.957], [7.036, 6.161, 16.224], [3.214, 1.268, 16.412]]}, "structure_after_r2SCAN": {"cell_angstrom": [10.5, 10.5, 29.0], "elements": "Si O O O O O O O O O Si Si O Si O O O O O Si O O Si Si Si O O Si O O O O O Si Si Si Si O O O Si O Si O O Si O Si O O O O O O O Si Si O O Si O Si Si O O Si O O O O O Si Hf Hf O Hf Hf O O O Hf O Hf O O O O O O O O O O O Hf Hf O O O O O O O O O O O Hf O O O Hf O Hf Hf O Hf O O Hf O Hf Hf O O Hf O O Hf O O Hf Hf O Hf O O O Hf O Hf O O Hf Li O O Y Li Y O O Y Y O Y O O Y O O O", "tags": "010010000000111110100001100110100011110101010110101010110010011000011110111212122212222222211122112221121221121212111212122211122111212111121221111111111111111111", "positions_angstrom": [[1.001, 0.464, 6.357], [0.45, 9.067, 10.103], [0.733, 9.462, 5.73], [10.414, 1.648, 6.015], [3.411, 8.125, 13.919], [9.079, 9.995, 8.694], [3.467, 5.588, 7.569], [7.79, 6.24, 5.369], [2.524, 7.428, 5.744], [0.857, 7.606, 7.682], [3.625, 1.691, 6.82], [9.263, 5.832, 5.951], [8.676, 1.87, 12.927], [4.689, 9.061, 13.485], [6.253, 1.61, 12.249], [7.382, 4.067, 12.219], [7.262, 6.588, 11.759], [1.061, 4.887, 7.918], [0.931, 2.225, 12.503], [0.24, 6.236, 8.311], [2.949, 3.075, 7.307], [9.174, 3.035, 8.048], [0.988, 7.881, 6.079], [8.117, 5.265, 11.353], [3.521, 2.841, 10.39], [4.939, 6.402, 5.42], [7.831, 2.153, 5.991], [1.234, 1.289, 11.258], [0.364, 6.28, 9.913], [4.55, 7.909, 7.501], [4.637, 0.22, 10.671], [6.599, 3.22, 8.048], [0.977, 0.293, 7.962], [2.572, 4.368, 8.181], [7.605, 2.418, 11.922], [0.038, 10.356, 9.211], [0.568, 6.126, 11.52], [7.421, 8.988, 10.535], [10.41, 6.859, 5.359], [5.377, 8.409, 12.154], [3.802, 6.824, 6.536], [7.861, 2.368, 10.304], [9.294, 2.764, 6.425], [8.045, 4.844, 9.782], [5.089, 1.95, 6.153], [6.418, 7.834, 11.103], [2.975, 4.223, 9.758], [7.906, 3.385, 9.026], [2.325, 1.784, 10.172], [3.947, 0.714, 8.054], [4.236, 0.125, 13.2], [9.305, 6.053, 7.576], [10.45, 1.067, 10.285], [6.349, 5.993, 7.531], [1.769, 5.321, 12.218], [4.756, 1.108, 12.056], [7.565, 9.588, 9.024], [6.233, 4.165, 5.594], [0.886, 7.595, 12.159], [6.339, 5.727, 5.924], [6.504, 0.295, 8.799], [5.045, 0.857, 9.234], [0.48, 9.108, 11.744], [2.498, 0.951, 5.909], [7.126, 8.416, 8.006], [6.422, 2.822, 6.461], [9.533, 4.225, 5.699], [9.611, 5.48, 11.94], [5.641, 7.205, 9.819], [3.872, 2.55, 11.978], [4.888, 2.452, 9.617], [5.906, 7.376, 8.236], [0.963, 3.174, 19.286], [6.404, 5.776, 18.067], [2.751, 1.986, 19.349], [7.872, 7.284, 23.027], [4.42, 8.312, 19.325], [0.868, 8.539, 21.442], [2.6, 9.784, 19.697], [0.871, 0.564, 21.637], [2.62, 9.951, 21.926], [4.37, 8.539, 21.444], [7.693, 3.05, 19.351], [9.624, 6.135, 23.45], [2.62, 3.328, 23.397], [7.871, 5.812, 21.641], [9.621, 8.574, 23.399], [4.369, 3.288, 21.441], [6.116, 3.327, 23.396], [6.12, 8.577, 23.402], [2.622, 0.888, 23.451], [5.754, 3.116, 15.047], [2.601, 4.517, 19.784], [0.538, 9.208, 17.449], [2.621, 4.7, 21.926], [9.621, 9.949, 21.929], [-0.438, 6.493, 15.513], [2.667, 7.247, 19.53], [9.621, 3.326, 23.395], [6.12, 0.887, 23.455], [0.871, 3.289, 21.441], [6.128, 9.71, 19.7], [1.193, 4.206, 17.547], [2.621, 6.137, 23.453], [0.558, 6.781, 18.335], [7.87, 8.539, 21.444], [4.372, 0.563, 21.637], [2.935, 0.584, 17.84], [5.69, 9.053, 14.717], [4.37, 5.814, 21.638], [4.497, 5.55, 13.999], [6.12, 9.95, 21.931], [6.049, 2.013, 19.783], [0.872, 7.284, 23.024], [4.44, 3.076, 19.277], [7.276, 3.944, 17.599], [9.632, 0.274, 17.613], [7.87, 0.563, 21.642], [2.627, 6.481, 16.057], [4.371, 2.035, 23.024], [9.595, 3.915, 19.721], [7.87, 2.035, 23.026], [4.37, 7.285, 23.027], [6.119, 6.138, 23.451], [4.099, 4.293, 17.613], [2.589, 5.764, 18.057], [0.454, 1.423, 18.494], [9.621, 0.887, 23.451], [0.872, 2.036, 23.024], [8.335, 9.132, 17.449], [6.193, 7.235, 19.568], [1.059, 8.496, 19.368], [6.119, 4.7, 21.926], [4.608, 1.666, 17.602], [9.622, 4.7, 21.925], [8.27, 6.719, 18.285], [6.106, 4.543, 19.771], [8.033, 1.422, 18.128], [7.724, 8.512, 19.344], [0.873, 5.814, 21.634], [-0.79, 7.523, 17.077], [2.617, 8.578, 23.396], [7.87, 3.289, 21.442], [2.705, 6.108, 14.034], [6.103, 0.695, 18.541], [2.022, 4.212, 14.653], [9.766, 9.548, 12.672], [7.513, 2.335, 16.028], [2.01, 3.588, 12.895], [4.583, 7.746, 16.006], [9.43, 1.014, 15.789], [8.535, 3.929, 15.111], [0.062, 4.45, 15.664], [6.604, 4.984, 14.421], [1.584, 10.334, 11.985], [3.706, 3.042, 15.839], [4.495, 6.731, 17.983], [4.083, 9.343, 17.579], [10.247, 0.801, 13.779], [9.632, 9.453, 19.754], [6.336, 6.314, 16.12], [2.344, 1.332, 16.157]]}, "run_times": ["melt and quench of 2 cells with the learned potential PET-MAD, 64 runs (162 atoms): 1,920 to 5,790 s each on 4 vCPUs (AMD EPYC, Intel Xeon).", "r²SCAN relaxation, 128 runs (162 atoms): 92 to 1,271 s each on 16 vCPUs (AMD EPYC, Intel Xeon).", "HSE06 single point, 4 runs (162 atoms): 438 to 804 s each on 16 vCPUs (AMD EPYC, Intel Xeon)."]}